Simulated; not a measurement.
{"formula": "KBS2", "space_group": "R-3c", "property": "Seebeck coefficient against doping and temperature", "of": {"carriers": "electrons"}, "method": {"name": "Boltzmann equation at a constant relaxation time, on r²SCAN's bands with spin–orbit coupling", "program": "The DFT code and BoltzTraP2 26.3.1", "known_error": "In our only tests with gaps over 1 eV in r²SCAN, on three oxides and TiCoSb, whose gaps reach 2.2 eV, it fell short of all 14 measured coefficients, typically by a third."}, "notes": ["BoltzTraP2 interpolated the bands from 82 k-points that symmetry leaves distinct, and misses further points near the edges by about 2 meV.", "Each mass is that of one parabolic band with as many electrons and the same conductivity or Seebeck coefficient.", "The values without an axis are for grains of all orientations side by side.", "While one sign of carrier conducts, the coefficient depends on how the relaxation time changes with energy, and not on its length. The second set of values has scattering in proportion to the density of states, which in doped crystals missed measurements by more, nearly always falling short, and sometimes had the wrong sign.", "The highest power factor is sought among the dopings of 10¹⁷ to 10²¹ per cm³ that give the coefficient the carriers' own sign, and leave the Fermi level within 0.5 eV of the gap.", "Doping only moves the Fermi level in the static crystal's bands, which is crude at 10²¹ per cm³. Phonon drag and polarons are left out, and whether the crystal can be so doped or so heated isn't calculated.", "The remaining notes are on the crystal's structure and ground state.", "The gap in r²SCAN is typically 20 to 30% too narrow, by our tests."], "values": {"net_doping_per_cm3": [1e+18, 1e+19, 1e+20, 1e+21], "seebeck_coefficient_microvolt_per_K": {"300 K": [-720, -522, -323, -122], "600 K": [-758, -559, -360, -157], "900 K": [-778, -579, -380, -178]}, "seebeck_coefficient_with_scattering_by_density_of_states_microvolt_per_K": {"300 K": [-721, -523, -326, -138], "600 K": [-769, -571, -372, -170], "900 K": [-786, -588, -389, -185]}, "seebeck_coefficient_by_axis_microvolt_per_K": {"a": {"300 K": [-718, -520, -321, -120], "600 K": [-757, -558, -359, -156], "900 K": [-776, -578, -379, -176]}, "c": {"300 K": [-726, -527, -328, -126], "600 K": [-761, -563, -364, -159], "900 K": [-782, -583, -384, -182]}}, "conductivity_over_relaxation_time_1e18_per_ohm_m_s": {"300 K": [0.0091, 0.091, 0.9, 8.1], "600 K": [0.0073, 0.073, 0.72, 6.6], "900 K": [0.006, 0.06, 0.59, 5.4]}, "conductivity_over_relaxation_time_by_axis_1e18_per_ohm_m_s": {"a": {"300 K": [0.01, 0.1, 1.0, 8.9], "600 K": [0.008, 0.08, 0.79, 7.2], "900 K": [0.0066, 0.065, 0.65, 5.9]}, "c": {"300 K": [0.0071, 0.071, 0.7, 6.5], "600 K": [0.0058, 0.058, 0.58, 5.3], "900 K": [0.0049, 0.048, 0.48, 4.5]}}, "fermi_level_above_the_conduction_band_bottom_eV": {"300 K": [-0.17, -0.11, -0.04, 0.03], "600 K": [-0.37, -0.25, -0.13, 0.0], "900 K": [-0.59, -0.41, -0.23, -0.03]}, "conductivity_mass_in_electron_masses": {"300 K": [3.1, 3.1, 3.1, 3.5], "600 K": [3.9, 3.9, 3.9, 4.3], "900 K": [4.7, 4.7, 4.8, 5.2]}, "seebeck_mass_in_electron_masses": {"300 K": [5.8, 5.8, 5.7, 4.6], "600 K": [3.9, 3.9, 3.8, 3.3], "900 K": [3.0, 3.0, 3.0, 2.6]}, "highest_power_factor_over_relaxation_time_1e10_W_per_m_K2_s": {"300 K": 14, "600 K": 17, "900 K": 17}, "doping_at_that_power_factor_per_cm3": {"300 K": 5e+20, "600 K": 7e+20, "900 K": 8e+20}, "seebeck_coefficient_at_that_power_factor_microvolt_per_K": {"300 K": -186, "600 K": -192, "900 K": -195}, "gap_of_these_bands_eV": 3.06}, "structure": {"cell": {"a": 15.622, "c": 8.484}, "sites": [["K", "18e", 0.4509, 0, 0.25], ["B", "18e", 0.1152, 0, 0.25], ["S", "18e", 0.2285, 0, 0.25], ["S", "18e", 0.8806, 0, 0.25]], "relaxed_in": "r²SCAN", "starting_structure": "a measured one from the Crystallography Open Database"}, "ground_state": {"method": "r²SCAN", "program": "dft", "energy_above_hull_meV_per_atom": 0, "magnetic_order": "none"}, "notes_on_the_results": {"notes": ["The bands have a gap of 3.06 eV, against a gap of 3.06 eV without spin–orbit coupling.", "Within 0.3 eV of their bottom, the conduction bands have minima at Γ (one valley, shared by 2 bands) and at a point near k = (0.3, 0, 0.25) (6 valleys, 0.23 eV higher). Here k is in the reciprocal axes of the conventional cell. Valleys with a barrier of under 15 meV between them count as one."]}, "run_times": {"this_property": ["r²SCAN+SOC single point with band energies, 3 runs (24 atoms, 3×3×3 k-mesh): from 22 s (bands at 20 k-points) to 78 s (bands at 76 k-points) on 16 vCPUs, summing to 2.0 min.", "BoltzTraP2, band interpolation and Boltzmann transport (24 atoms, 16 bands, 82 irreducible k-points): 4 s on 4 vCPUs (AMD EPYC).", "BoltzTraP2, band interpolation and search for valleys (24 atoms, 16 bands, 82 irreducible k-points): 2 s on 4 vCPUs (AMD EPYC).", "Together these used 33 vCPU-minutes."]}}